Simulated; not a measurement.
{"pair": "Na–Ga", "atomic_numbers": [11, 31], "series": ["Short-range repulsion between Na and another atom", "Short-range repulsion between Ga and another atom"], "about": "The energy of two neutral atoms as they're pushed together, over that of the separate atoms in the same method. It sets how an ion scatters and slows in plasma etching, sputtering and implantation. Each value is that of the lowest electronic state found with the nuclei at rest. A real collision can be too fast to stay in that state, and can eject electrons, and in a solid the neighbours change the last few eV.", "method": "All-electron calculations in PySCF, spin-unrestricted, with scalar relativity (spin-free X2C), Gaussian nuclei, density fitting and no spin–orbit coupling. The basis is Dyall's uncontracted all-electron triple-zeta one, to which we added even-tempered diffuse functions, and d and f functions in its gaps. It has no counterpoise correction. Of the functionals, r²SCAN is the main one, and only ωB97M-V has a term for dispersion.", "search": "At each distance r²SCAN searched the spins and the numbers of filled σ, π, δ and φ orbitals, in the like double-zeta basis, with real orbitals and the symmetry C2v. It moved one electron at a time, tried the neighbouring distances' configurations and orbitals, and tried opposite spins on the two atoms. The other methods ranked up to twelve of its configurations within 2 eV of its lowest, in that basis. Its own lowest few and each of theirs were then run in the triple-zeta basis, where each method gives its lowest. They all start from r²SCAN's orbitals, so they can miss a state that it puts higher or lacks, as where Hartree–Fock would part the two spins further, or slide into another of the same symmetry. No solution's stability was tested, so one may be a saddle point, and too high. For each free atom, up to eight within 2 eV were run in every method. A d-block atom was also run from every high-spin filling of its s and d orbitals, and of their hybrids. Under about 100 eV, Hartree–Fock then made a like search of its own for the pair, and gives the lower of its two results. MP2 and CCSD(T) weren't run on that search's states.", "correlated_methods": "CCSD(T) is unrestricted MP2 in the triple-zeta basis, plus the difference between CCSD(T) and MP2 in the double-zeta one, without its highest empty orbitals. For the pair it's the lowest over the configurations that are lowest in r²SCAN, ωB97M-V or MP2. A run with an amplitude over 0.6 has broken down, and isn't counted, for the pair or for an atom. CCSD(T) also needs the same Hartree–Fock determinant in both bases. So under 100 eV it isn't given where a jump in the difference between their MP2 correlation energies suggests otherwise, as at about 0.2% of points. MP2 and CCSD(T) correlate the outer 30 of the 42 electrons, and are given only at distances where a gap still lies between those and the rest. In MP2 tests of four heavy pairs that freeze shallow shells, that raised the repulsion by up to 4% at 20 to 110 eV, and by up to 16% at a few eV.", "formulas": "ZBL, Kr–C and Molière aren't calculations of this pair. They're the general screened Coulomb formulas that simulators of sputtering and implantation use, with the last two on Firsov's screening length, as in SDTrimSP's manual (Mutzke et al., report IPP 2019-02).", "numerical_checks": "A sample of 89 pairs was searched again, about twice as widely. Atoms with open d shells are the hardest to search, and there is one such atom in 39 of those pairs, and two in 14. Of the sample's 1845 distances, the second search was over 0.05 eV lower at 5 (at worst by 0.08 eV, for Mg–La at 2.2 Å, or 4% of its energy of 2.11 eV), and the first at 4 (at worst by 0.12 eV, for Br–Zr at 2 Å, or 7.1% of its energy of -1.67 eV). At 24 test geometries of 12 pairs, a much finer grid, exact integrals on the same density, and dropping fewer nearly dependent functions each moved r²SCAN's repulsion by at most 0.004 eV, and at most 0.7%.", "lab_check": "This sort of pair hasn't been checked against measurements, which we have only for pairs of noble gases. Pairs of noble gases missed our check against 26 curves of 14 pairs, which were fitted to the scattering of fast beams between 1954 and 1974, and mostly come from one review (Leonas, Sov. Phys. Usp. 15, 266 (1973)). At the middles of those curves, from 0.4 to 78 eV, r²SCAN's closest approach is off by a mean 5.4% (the mark was 5%, the signed mean is +3.7% and the worst 13%), CCSD(T)'s by 5.4% and the ZBL formula's by 9.7%. In its changes between pairs, of a mean 0.61 Å, r²SCAN is off by 21% (the mark was a third), with the right sign in 219 of the 222 over 0.1 Å.", "free_atoms_in_r²SCAN": {"Na": {"spin": 1, "highest_filled_level_eV": -3.11}, "Ga": {"spin": 1, "highest_filled_level_eV": -3.18}}, "energies_eV": [{"distance_Å": 0.15, "r²SCAN": 11353.6, "LDA": 11341.2, "PBE0": 11351.4, "ωB97M-V": 11354.8, "Hartree–Fock": 11355.9, "MP2": 11355.8, "CCSD(T)": 11354.8, "ZBL": 11425.2, "Kr–C": 11523.3, "Molière": 11053.5}, {"distance_Å": 0.2, "r²SCAN": 6527.8, "LDA": 6516.4, "PBE0": 6525.6, "ωB97M-V": 6528.7, "Hartree–Fock": 6529.0, "MP2": 6528.8, "CCSD(T)": 6527.7, "ZBL": 6574.5, "Kr–C": 6688.0, "Molière": 6461.0}, {"distance_Å": 0.25, "r²SCAN": 4170.1, "LDA": 4159.9, "PBE0": 4169.0, "ωB97M-V": 4171.7, "Hartree–Fock": 4175.1, "MP2": 4173.5, "CCSD(T)": 4172.8, "ZBL": 4108.2, "Kr–C": 4233.0, "Molière": 4152.2}, {"distance_Å": 0.3, "r²SCAN": 2732.9, "LDA": 2725.1, "PBE0": 2731.8, "ωB97M-V": 2734.3, "Hartree–Fock": 2735.4, "MP2": 2735.0, "CCSD(T)": 2734.2, "ZBL": 2713.3, "Kr–C": 2833.5, "Molière": 2846.2}, {"distance_Å": 0.35, "r²SCAN": 1847.4, "LDA": 1840.9, "PBE0": 1846.8, "ωB97M-V": 1848.7, "Hartree–Fock": 1850.2, "MP2": 1849.1, "CCSD(T)": 1848.6, "ZBL": 1866.9, "Kr–C": 1973.0, "Molière": 2042.4}, {"distance_Å": 0.4, "r²SCAN": 1290.0, "LDA": 1284.2, "PBE0": 1289.8, "ωB97M-V": 1291.3, "Hartree–Fock": 1293.9, "MP2": 1291.6, "CCSD(T)": 1291.4, "ZBL": 1326.1, "Kr–C": 1415.1, "Molière": 1515.3}, {"distance_Å": 0.45, "r²SCAN": 926.3, "LDA": 921.0, "PBE0": 926.0, "ωB97M-V": 927.3, "Hartree–Fock": 929.7, "MP2": 927.7, "CCSD(T)": 927.4, "ZBL": 966.7, "Kr–C": 1039.1, "Molière": 1152.3}, {"distance_Å": 0.5, "r²SCAN": 682.1, "LDA": 677.4, "PBE0": 681.6, "ωB97M-V": 682.9, "Hartree–Fock": 684.4, "MP2": 683.3, "CCSD(T)": 682.9, "ZBL": 719.8, "Kr–C": 777.9, "Molière": 892.7}, {"distance_Å": 0.6, "r²SCAN": 395.5, "LDA": 391.7, "PBE0": 395.1, "ωB97M-V": 396.0, "Hartree–Fock": 397.3, "MP2": 396.6, "CCSD(T)": 396.0, "ZBL": 419.8, "Kr–C": 456.7, "Molière": 557.3}, {"distance_Å": 0.7, "r²SCAN": 243.0, "LDA": 240.1, "PBE0": 243.0, "ωB97M-V": 243.9, "Hartree–Fock": 245.3, "MP2": 243.8, "CCSD(T)": 243.9, "ZBL": 257.8, "Kr–C": 281.6, "Molière": 360.7}, {"distance_Å": 0.8, "r²SCAN": 146.8, "LDA": 144.3, "PBE0": 147.0, "ωB97M-V": 147.5, "Hartree–Fock": 149.4, "MP2": 147.3, "CCSD(T)": 147.4, "ZBL": 164.5, "Kr–C": 180.4, "Molière": 239.2}, {"distance_Å": 0.9, "r²SCAN": 88.49, "LDA": 86.77, "PBE0": 88.77, "ωB97M-V": 89.17, "Hartree–Fock": 90.22, "MP2": 88.88, "CCSD(T)": 88.91, "ZBL": 108.2, "Kr–C": 119.0, "Molière": 161.3}, {"distance_Å": 1.0, "r²SCAN": 54.47, "LDA": 53.24, "PBE0": 54.8, "ωB97M-V": 55.11, "Hartree–Fock": 55.77, "MP2": 54.84, "CCSD(T)": 54.81, "ZBL": 72.81, "Kr–C": 80.39, "Molière": 110.3}, {"distance_Å": 1.1, "r²SCAN": 34.6, "LDA": 33.68, "PBE0": 34.96, "ωB97M-V": 35.18, "Hartree–Fock": 35.71, "MP2": 34.97, "CCSD(T)": 34.92, "ZBL": 49.99, "Kr–C": 55.31, "Molière": 76.15}, {"distance_Å": 1.2, "r²SCAN": 22.76, "LDA": 22.04, "PBE0": 23.12, "ωB97M-V": 23.28, "Hartree–Fock": 23.79, "MP2": 23.13, "CCSD(T)": 23.08, "ZBL": 34.92, "Kr–C": 38.62, "Molière": 53.03}, {"distance_Å": 1.3, "r²SCAN": 15.45, "LDA": 14.89, "PBE0": 15.8, "ωB97M-V": 15.92, "Hartree–Fock": 16.46, "MP2": 15.83, "CCSD(T)": 15.79, "ZBL": 24.76, "Kr–C": 27.28, "Molière": 37.19}, {"distance_Å": 1.4, "r²SCAN": 10.76, "LDA": 10.3, "PBE0": 11.1, "ωB97M-V": 11.18, "Hartree–Fock": 11.76, "MP2": 11.13, "CCSD(T)": 11.1, "ZBL": 17.8, "Kr–C": 19.46, "Molière": 26.24}, {"distance_Å": 1.5, "r²SCAN": 7.624, "LDA": 7.233, "PBE0": 7.936, "ωB97M-V": 8.0, "Hartree–Fock": 8.605, "MP2": 7.977, "CCSD(T)": 7.962, "ZBL": 12.96, "Kr–C": 13.98, "Molière": 18.61}, {"distance_Å": 1.6, "r²SCAN": 5.443, "LDA": 5.109, "PBE0": 5.73, "ωB97M-V": 5.78, "Hartree–Fock": 6.401, "MP2": 5.77, "CCSD(T)": 5.769, "ZBL": 9.553, "Kr–C": 10.11, "Molière": 13.26}, {"distance_Å": 1.8, "r²SCAN": 2.76, "LDA": 2.519, "PBE0": 3.001, "ωB97M-V": 3.039, "Hartree–Fock": 3.636, "MP2": 3.031, "CCSD(T)": 3.05, "ZBL": 5.355, "Kr–C": 5.37, "Molière": 6.802}, {"distance_Å": 2.0, "r²SCAN": 1.265, "LDA": 0.926, "PBE0": 1.41, "ωB97M-V": 1.504, "Hartree–Fock": 2.119, "MP2": 1.477, "CCSD(T)": 1.494, "ZBL": 3.117, "Kr–C": 2.896, "Molière": 3.534}, {"distance_Å": 2.2, "r²SCAN": 0.271, "LDA": 0.017, "PBE0": 0.404, "ωB97M-V": 0.502, "Hartree–Fock": 1.036, "MP2": 0.486, "CCSD(T)": 0.492, "ZBL": 1.873, "Kr–C": 1.58, "Molière": 1.855}, {"distance_Å": 2.4, "r²SCAN": -0.273, "LDA": -0.459, "PBE0": -0.145, "ωB97M-V": -0.04, "Hartree–Fock": 0.408, "MP2": -0.049, "CCSD(T)": -0.056, "ZBL": 1.155, "Kr–C": 0.87, "Molière": 0.982}, {"distance_Å": 2.6, "r²SCAN": -0.543, "LDA": -0.828, "PBE0": -0.416, "ωB97M-V": -0.451, "Hartree–Fock": 0.078, "MP2": -0.31, "CCSD(T)": -0.471, "ZBL": 0.728, "Kr–C": 0.482, "Molière": 0.523}], "closest_approach": {"about": "The turning point of a head-on collision with that energy in the centre-of-mass frame, by interpolating each method's energies.", "values": [{"energy_eV": 1, "distance_Å": {"r²SCAN": 2.045, "LDA": 1.988, "PBE0": 2.069, "ωB97M-V": 2.087, "Hartree–Fock": 2.209, "MP2": 2.083, "CCSD(T)": 2.085, "ZBL": 2.461, "Kr–C": 2.353, "Molière": 2.394}, "formulas'_errors_in_%_of_r²SCAN's_distance": {"ZBL": 20.4, "Kr–C": 15.1, "Molière": 17.1}, "of_the_methods_but_Hartree–Fock": {"spread_in_%_of_r²SCAN's_distance": 4.9, "against_ZBL": "all stop the atoms closer together"}}, {"energy_eV": 3, "distance_Å": {"r²SCAN": 1.776, "LDA": 1.754, "PBE0": 1.8, "ωB97M-V": 1.804, "Hartree–Fock": 1.873, "MP2": 1.803, "CCSD(T)": 1.805, "ZBL": 2.015, "Kr–C": 1.988, "Molière": 2.051}, "formulas'_errors_in_%_of_r²SCAN's_distance": {"ZBL": 13.4, "Kr–C": 11.9, "Molière": 15.4}, "of_the_methods_but_Hartree–Fock": {"spread_in_%_of_r²SCAN's_distance": 2.9, "against_ZBL": "all stop the atoms closer together"}}, {"energy_eV": 10, "distance_Å": {"r²SCAN": 1.421, "LDA": 1.408, "PBE0": 1.431, "ωB97M-V": 1.433, "Hartree–Fock": 1.451, "MP2": 1.432, "CCSD(T)": 1.431, "ZBL": 1.585, "Kr–C": 1.604, "Molière": 1.684}, "formulas'_errors_in_%_of_r²SCAN's_distance": {"ZBL": 11.5, "Kr–C": 12.8, "Molière": 18.5}, "of_the_methods_but_Hartree–Fock": {"spread_in_%_of_r²SCAN's_distance": 1.7, "against_ZBL": "all stop the atoms closer together"}}, {"energy_eV": 30, "distance_Å": {"r²SCAN": 1.133, "LDA": 1.127, "PBE0": 1.136, "ωB97M-V": 1.138, "Hartree–Fock": 1.142, "MP2": 1.136, "CCSD(T)": 1.136, "ZBL": 1.244, "Kr–C": 1.272, "Molière": 1.361}, "formulas'_errors_in_%_of_r²SCAN's_distance": {"ZBL": 9.7, "Kr–C": 12.3, "Molière": 20.1}, "of_the_methods_but_Hartree–Fock": {"spread_in_%_of_r²SCAN's_distance": 1.0, "against_ZBL": "all stop the atoms closer together"}}, {"energy_eV": 100, "distance_Å": {"r²SCAN": 0.876, "LDA": 0.872, "PBE0": 0.876, "ωB97M-V": 0.877, "Hartree–Fock": 0.879, "MP2": 0.876, "CCSD(T)": 0.876, "ZBL": 0.919, "Kr–C": 0.944, "Molière": 1.026}, "formulas'_errors_in_%_of_r²SCAN's_distance": {"ZBL": 5.0, "Kr–C": 7.8, "Molière": 17.2}, "of_the_methods_but_Hartree–Fock": {"spread_in_%_of_r²SCAN's_distance": 0.6, "against_ZBL": "all stop the atoms closer together"}}, {"energy_eV": 300, "distance_Å": {"r²SCAN": 0.656, "LDA": 0.654, "PBE0": 0.656, "ωB97M-V": 0.657, "Hartree–Fock": 0.658, "MP2": 0.657, "CCSD(T)": 0.657, "ZBL": 0.668, "Kr–C": 0.686, "Molière": 0.744}, "formulas'_errors_in_%_of_r²SCAN's_distance": {"ZBL": 1.8, "Kr–C": 4.6, "Molière": 13.4}, "of_the_methods_but_Hartree–Fock": {"spread_in_%_of_r²SCAN's_distance": 0.4, "against_ZBL": "all stop the atoms closer together"}}, {"energy_eV": 1000, "distance_Å": {"r²SCAN": 0.4381, "LDA": 0.4372, "PBE0": 0.438, "ωB97M-V": 0.4382, "Hartree–Fock": 0.4386, "MP2": 0.4383, "CCSD(T)": 0.4383, "ZBL": 0.4445, "Kr–C": 0.4565, "Molière": 0.4774}, "formulas'_errors_in_%_of_r²SCAN's_distance": {"ZBL": 1.5, "Kr–C": 4.2, "Molière": 9.0}, "of_the_methods_but_Hartree–Fock": {"spread_in_%_of_r²SCAN's_distance": 0.2, "against_ZBL": "all stop the atoms closer together"}}, {"energy_eV": 3000, "distance_Å": {"r²SCAN": 0.2886, "LDA": 0.2883, "PBE0": 0.2886, "ωB97M-V": 0.2887, "Hartree–Fock": 0.2887, "MP2": 0.2887, "CCSD(T)": 0.2887, "ZBL": 0.2874, "Kr–C": 0.2925, "Molière": 0.2926}, "formulas'_errors_in_%_of_r²SCAN's_distance": {"ZBL": -0.4, "Kr–C": 1.4, "Molière": 1.4}, "of_the_methods_but_Hartree–Fock": {"spread_in_%_of_r²SCAN's_distance": 0.1, "against_ZBL": "all stop the atoms farther apart"}}]}, "momentum_transfer_cross_section": {"about": "The classical scattering integral of 1 − cos θ over the impact area, at that energy in the centre-of-mass frame, by our own quadrature. A calculated curve counts only where it's positive, so the pair's attraction is left out. The nuclear stopping is the energy that the moving atom loses to one at rest, integrated over the impact area, and so is that area times half its loss in a head-on collision. It's for the elements' mean masses, and leaves out electronic stopping.", "values": [{"energy_eV": 100, "area_Å²": {"r²SCAN": 2.81, "LDA": 2.79, "PBE0": 2.82, "ωB97M-V": 2.82, "Hartree–Fock": 2.83, "MP2": 2.82, "CCSD(T)": 2.82, "ZBL": 3.22, "Kr–C": 3.39, "Molière": 3.98}, "formulas'_errors_in_%_of_r²SCAN's_area": {"ZBL": 14.4, "Kr–C": 20.7, "Molière": 41.4}, "nuclear_stopping": {"Na on Ga": {"energy_in_the_laboratory_eV": 133, "eV_Å²": {"r²SCAN": 139.0, "ZBL": 160.0}}, "Ga on Na": {"energy_in_the_laboratory_eV": 403, "eV_Å²": {"r²SCAN": 423.0, "ZBL": 484.0}}}}, {"energy_eV": 300, "area_Å²": {"r²SCAN": 1.67, "LDA": 1.66, "PBE0": 1.67, "ωB97M-V": 1.68, "Hartree–Fock": 1.68, "MP2": 1.68, "CCSD(T)": 1.68, "ZBL": 1.76, "Kr–C": 1.86, "Molière": 2.21}, "formulas'_errors_in_%_of_r²SCAN's_area": {"ZBL": 5.4, "Kr–C": 11.3, "Molière": 32.0}, "nuclear_stopping": {"Na on Ga": {"energy_in_the_laboratory_eV": 399, "eV_Å²": {"r²SCAN": 249.0, "ZBL": 262.0}}, "Ga on Na": {"energy_in_the_laboratory_eV": 1210, "eV_Å²": {"r²SCAN": 755.0, "ZBL": 796.0}}}}, {"energy_eV": 1000, "area_Å²": {"r²SCAN": 0.796, "LDA": 0.792, "PBE0": 0.795, "ωB97M-V": 0.796, "Hartree–Fock": 0.797, "MP2": 0.797, "CCSD(T)": 0.796, "ZBL": 0.822, "Kr–C": 0.869, "Molière": 0.988}, "formulas'_errors_in_%_of_r²SCAN's_area": {"ZBL": 3.3, "Kr–C": 9.2, "Molière": 24.2}, "nuclear_stopping": {"Na on Ga": {"energy_in_the_laboratory_eV": 1330, "eV_Å²": {"r²SCAN": 395.0, "ZBL": 408.0}}, "Ga on Na": {"energy_in_the_laboratory_eV": 4033, "eV_Å²": {"r²SCAN": 1200.0, "ZBL": 1240.0}}}}, {"energy_eV": 3000, "area_Å²": {"r²SCAN": 0.363, "LDA": 0.362, "PBE0": 0.363, "ωB97M-V": 0.363, "Hartree–Fock": 0.363, "MP2": 0.363, "CCSD(T)": 0.363, "ZBL": 0.366, "Kr–C": 0.383, "Molière": 0.402}, "formulas'_errors_in_%_of_r²SCAN's_area": {"ZBL": 0.8, "Kr–C": 5.6, "Molière": 10.7}, "nuclear_stopping": {"Na on Ga": {"energy_in_the_laboratory_eV": 3989, "eV_Å²": {"r²SCAN": 540.0, "ZBL": 544.0}}, "Ga on Na": {"energy_in_the_laboratory_eV": 12098, "eV_Å²": {"r²SCAN": 1640.0, "ZBL": 1650.0}}}}]}, "electronic_states": {"about": "In r²SCAN. The screening is the energy as a share of the bare nuclei's repulsion. The spin is the excess of electrons with one spin over those with the other, or 2S. Where S² is well over S(S + 1), the determinant mixes several spin states, and its spin needn't be the true ground state's. Other methods' spins are given where their lowest configuration's differs. A dipole is positive if the second atom's end is. The next configuration's energy is over the lowest's, and is given only where one that was run lies within 1 eV. It has to differ in its numbers of σ, π, δ or φ electrons, or of doubly filled orbitals.", "values": [{"distance_Å": 0.15, "screening": 0.347, "electrons": "18 σ, 20 π, 4 δ", "spin": 0, "S²": 0.0, "highest_filled_level_eV": -3.52, "dipole_D": -6.21, "starts_tried": 10}, {"distance_Å": 0.2, "screening": 0.266, "electrons": "18 σ, 20 π, 4 δ", "spin": 0, "S²": 0.0, "highest_filled_level_eV": -3.86, "dipole_D": -5.85, "starts_tried": 8}, {"distance_Å": 0.25, "screening": 0.212, "electrons": "20 σ, 18 π, 4 δ", "spin": 2, "S²": 2.01, "highest_filled_level_eV": -3.14, "dipole_D": -3.9, "starts_tried": 12}, {"distance_Å": 0.3, "screening": 0.167, "electrons": "20 σ, 18 π, 4 δ", "spin": 2, "S²": 2.01, "highest_filled_level_eV": -3.14, "dipole_D": -3.17, "starts_tried": 12}, {"distance_Å": 0.35, "screening": 0.132, "electrons": "20 σ, 18 π, 4 δ", "spin": 2, "S²": 2.01, "highest_filled_level_eV": -3.44, "dipole_D": -2.17, "starts_tried": 11}, {"distance_Å": 0.4, "screening": 0.105, "electrons": "20 σ, 18 π, 4 δ", "spin": 2, "S²": 2.0, "highest_filled_level_eV": -4.21, "dipole_D": -0.37, "starts_tried": 12}, {"distance_Å": 0.45, "screening": 0.0849, "electrons": "20 σ, 18 π, 4 δ", "spin": 2, "S²": 2.01, "highest_filled_level_eV": -5.22, "dipole_D": 1.06, "starts_tried": 11}, {"distance_Å": 0.5, "screening": 0.0695, "electrons": "19 σ, 19 π, 4 δ", "spin": 2, "S²": 2.01, "highest_filled_level_eV": -4.44, "dipole_D": 0.52, "next_configuration_eV": 0.3, "starts_tried": 14}, {"distance_Å": 0.6, "screening": 0.0483, "electrons": "18 σ, 20 π, 4 δ", "spin": 0, "S²": 0.0, "highest_filled_level_eV": -4.76, "dipole_D": -1.61, "spin_in_other_methods": {"Hartree–Fock": 2}, "next_configuration_eV": 0.0, "starts_tried": 13}, {"distance_Å": 0.7, "screening": 0.0346, "electrons": "20 σ, 18 π, 4 δ", "spin": 4, "S²": 6.0, "highest_filled_level_eV": -4.42, "dipole_D": 0.84, "spin_in_other_methods": {"LDA": 2}, "next_configuration_eV": 0.13, "starts_tried": 16}, {"distance_Å": 0.8, "screening": 0.0239, "electrons": "20 σ, 18 π, 4 δ", "spin": 2, "S²": 2.04, "highest_filled_level_eV": -4.86, "dipole_D": -3.64, "starts_tried": 15}, {"distance_Å": 0.9, "screening": 0.0162, "electrons": "20 σ, 18 π, 4 δ", "spin": 2, "S²": 2.02, "highest_filled_level_eV": -4.41, "dipole_D": -3.88, "starts_tried": 12}, {"distance_Å": 1.0, "screening": 0.0111, "electrons": "20 σ, 18 π, 4 δ", "spin": 2, "S²": 2.02, "highest_filled_level_eV": -4.16, "dipole_D": -4.01, "starts_tried": 10}, {"distance_Å": 1.1, "screening": 0.00775, "electrons": "20 σ, 18 π, 4 δ", "spin": 2, "S²": 2.02, "highest_filled_level_eV": -3.99, "dipole_D": -4.14, "next_configuration_eV": 0.94, "starts_tried": 10}, {"distance_Å": 1.2, "screening": 0.00556, "electrons": "20 σ, 18 π, 4 δ", "spin": 2, "S²": 2.02, "highest_filled_level_eV": -3.86, "dipole_D": -4.26, "next_configuration_eV": 0.87, "starts_tried": 10}, {"distance_Å": 1.3, "screening": 0.00409, "electrons": "20 σ, 18 π, 4 δ", "spin": 2, "S²": 2.02, "highest_filled_level_eV": -3.74, "dipole_D": -4.35, "next_configuration_eV": 0.8, "starts_tried": 10}, {"distance_Å": 1.4, "screening": 0.00307, "electrons": "20 σ, 18 π, 4 δ", "spin": 2, "S²": 2.01, "highest_filled_level_eV": -3.63, "dipole_D": -4.42, "next_configuration_eV": 0.72, "starts_tried": 10}, {"distance_Å": 1.5, "screening": 0.00233, "electrons": "20 σ, 18 π, 4 δ", "spin": 2, "S²": 2.01, "highest_filled_level_eV": -3.53, "dipole_D": -4.48, "next_configuration_eV": 0.63, "starts_tried": 11}, {"distance_Å": 1.6, "screening": 0.00177, "electrons": "20 σ, 18 π, 4 δ", "spin": 2, "S²": 2.01, "highest_filled_level_eV": -3.43, "dipole_D": -4.55, "next_configuration_eV": 0.51, "starts_tried": 11}, {"distance_Å": 1.8, "screening": 0.00101, "electrons": "20 σ, 18 π, 4 δ", "spin": 2, "S²": 2.01, "highest_filled_level_eV": -3.26, "dipole_D": -4.74, "next_configuration_eV": 0.22, "starts_tried": 11}, {"distance_Å": 2.0, "screening": 0.000515, "electrons": "21 σ, 17 π, 4 δ", "spin": 2, "S²": 2.01, "highest_filled_level_eV": -3.47, "dipole_D": -2.69, "next_configuration_eV": 0.08, "starts_tried": 13}, {"distance_Å": 2.2, "screening": 0.000122, "electrons": "21 σ, 17 π, 4 δ", "spin": 2, "S²": 2.01, "highest_filled_level_eV": -3.24, "dipole_D": -3.37, "next_configuration_eV": 0.36, "starts_tried": 13}, {"distance_Å": 2.4, "screening": -0.000134, "electrons": "21 σ, 17 π, 4 δ", "spin": 2, "S²": 2.01, "highest_filled_level_eV": -3.06, "dipole_D": -3.86, "spin_in_other_methods": {"ωB97M-V": 0}, "next_configuration_eV": 0.4, "starts_tried": 13}, {"distance_Å": 2.6, "screening": -0.000287, "electrons": "21 σ, 17 π, 4 δ", "spin": 2, "S²": 2.01, "highest_filled_level_eV": -2.93, "dipole_D": -4.2, "spin_in_other_methods": {"LDA": 0, "ωB97M-V": 0, "CCSD(T)": 0}, "next_configuration_eV": 0.24, "starts_tried": 13}]}, "convergence_with_the_basis": [{"distance_Å": 0.3, "r²SCAN_eV": {"double_zeta": 2771.2, "triple_zeta": 2732.9, "quadruple_zeta": 2730.5}, "triple_over_quadruple_in_%": 0.1}, {"distance_Å": 0.7, "r²SCAN_eV": {"double_zeta": 245.0, "triple_zeta": 243.0, "quadruple_zeta": 242.8}, "triple_over_quadruple_in_%": 0.1}, {"distance_Å": 1.1, "r²SCAN_eV": {"double_zeta": 34.76, "triple_zeta": 34.6, "quadruple_zeta": 34.56}, "triple_over_quadruple_in_%": 0.1}, {"distance_Å": 1.8, "r²SCAN_eV": {"double_zeta": 2.76, "triple_zeta": 2.76, "quadruple_zeta": 2.752}, "triple_over_quadruple_in_%": 0.3}], "against_VASP": {"about": "How close VASP's PAW files can come. These are other runs than those above: r²SCAN without spin and with Fermi smearing of 0.3 eV, for the pair and its atoms, so that both codes treat spin and occupations alike. The values are free energies. VASP had its PBE-made files, a cubic box of 11 Å and the stated cutoff. Its error is against PySCF with all electrons, and includes those of its frozen cores, its overlapping spheres, its cutoff and its box, and that of PySCF's basis. The box's reached 3.5% in tests with Cs, at 3 eV. VASP's error is given as a percentage only where the all-electron repulsion is over 3 eV. A null is a run that didn't converge or finish, as VASP's may not where its spheres overlap far.", "values": [{"distance_Å": 0.7, "all_electrons_eV": 243.5, "VASP_eV": {"Na and Ga at 400 eV": 33.21, "Na_pv and Ga_d at 400 eV": 189.1, "Na_sv_GW and Ga_sv_GW at 900 eV": 389.3}, "error_in_%": {"Na and Ga at 400 eV": -86.4, "Na_pv and Ga_d at 400 eV": -22.4, "Na_sv_GW and Ga_sv_GW at 900 eV": 59.9}}, {"distance_Å": 0.8, "all_electrons_eV": 147.4, "VASP_eV": {"Na and Ga at 400 eV": 26.13, "Na_pv and Ga_d at 400 eV": 100.5, "Na_sv_GW and Ga_sv_GW at 900 eV": 211.8}, "error_in_%": {"Na and Ga at 400 eV": -82.3, "Na_pv and Ga_d at 400 eV": -31.8, "Na_sv_GW and Ga_sv_GW at 900 eV": 43.7}}, {"distance_Å": 0.9, "all_electrons_eV": 89.03, "VASP_eV": {"Na and Ga at 400 eV": 21.06, "Na_pv and Ga_d at 400 eV": 54.81, "Na_sv_GW and Ga_sv_GW at 900 eV": 117.7}, "error_in_%": {"Na and Ga at 400 eV": -76.4, "Na_pv and Ga_d at 400 eV": -38.4, "Na_sv_GW and Ga_sv_GW at 900 eV": 32.2}}, {"distance_Å": 1.0, "all_electrons_eV": 54.97, "VASP_eV": {"Na and Ga at 400 eV": 17.28, "Na_pv and Ga_d at 400 eV": 32.0, "Na_sv_GW and Ga_sv_GW at 900 eV": 67.72}, "error_in_%": {"Na and Ga at 400 eV": -68.6, "Na_pv and Ga_d at 400 eV": -41.8, "Na_sv_GW and Ga_sv_GW at 900 eV": 23.2}}, {"distance_Å": 1.1, "all_electrons_eV": 35.07, "VASP_eV": {"Na and Ga at 400 eV": 14.31, "Na_pv and Ga_d at 400 eV": 21.07, "Na_sv_GW and Ga_sv_GW at 900 eV": 40.8}, "error_in_%": {"Na and Ga at 400 eV": -59.2, "Na_pv and Ga_d at 400 eV": -39.9, "Na_sv_GW and Ga_sv_GW at 900 eV": 16.3}}, {"distance_Å": 1.2, "all_electrons_eV": 23.2, "VASP_eV": {"Na and Ga at 400 eV": 11.84, "Na_pv and Ga_d at 400 eV": 15.7, "Na_sv_GW and Ga_sv_GW at 900 eV": 25.97}, "error_in_%": {"Na and Ga at 400 eV": -49.0, "Na_pv and Ga_d at 400 eV": -32.3, "Na_sv_GW and Ga_sv_GW at 900 eV": 12.0}}, {"distance_Å": 1.3, "all_electrons_eV": 15.87, "VASP_eV": {"Na and Ga at 400 eV": 9.691, "Na_pv and Ga_d at 400 eV": 12.52, "Na_sv_GW and Ga_sv_GW at 900 eV": 17.38}, "error_in_%": {"Na and Ga at 400 eV": -38.9, "Na_pv and Ga_d at 400 eV": -21.1, "Na_sv_GW and Ga_sv_GW at 900 eV": 9.5}}, {"distance_Å": 1.4, "all_electrons_eV": 11.16, "VASP_eV": {"Na and Ga at 400 eV": 7.806, "Na_pv and Ga_d at 400 eV": 10.09, "Na_sv_GW and Ga_sv_GW at 900 eV": 12.02}, "error_in_%": {"Na and Ga at 400 eV": -30.0, "Na_pv and Ga_d at 400 eV": -9.6, "Na_sv_GW and Ga_sv_GW at 900 eV": 7.8}}, {"distance_Å": 1.5, "all_electrons_eV": 7.988, "VASP_eV": {"Na and Ga at 400 eV": 6.165, "Na_pv and Ga_d at 400 eV": 7.939, "Na_sv_GW and Ga_sv_GW at 900 eV": 8.475}, "error_in_%": {"Na and Ga at 400 eV": -22.8, "Na_pv and Ga_d at 400 eV": -0.6, "Na_sv_GW and Ga_sv_GW at 900 eV": 6.1}}, {"distance_Å": 1.6, "all_electrons_eV": 5.771, "VASP_eV": {"Na and Ga at 400 eV": 4.768, "Na_pv and Ga_d at 400 eV": 6.004, "Na_sv_GW and Ga_sv_GW at 900 eV": 6.053}, "error_in_%": {"Na and Ga at 400 eV": -17.4, "Na_pv and Ga_d at 400 eV": 4.0, "Na_sv_GW and Ga_sv_GW at 900 eV": 4.9}}, {"distance_Å": 1.8, "all_electrons_eV": 2.976, "VASP_eV": {"Na and Ga at 400 eV": 2.657, "Na_pv and Ga_d at 400 eV": 3.096, "Na_sv_GW and Ga_sv_GW at 900 eV": 3.104}}, {"distance_Å": 2.0, "all_electrons_eV": 1.38, "VASP_eV": {"Na and Ga at 400 eV": 1.277, "Na_pv and Ga_d at 400 eV": 1.422, "Na_sv_GW and Ga_sv_GW at 900 eV": 1.45}}]}, "run_times": ["a free atom's levels in PySCF, in r²SCAN and then Hartree–Fock, to choose its frozen core, 2 runs (1 atoms): 3 s each on 16 vCPUs (AMD EPYC).", "all-electron runs of a free atom in PySCF: a search of its configurations in r²SCAN, and then LDA, PBE0, ωB97M-V, Hartree–Fock, MP2 and CCSD(T), 2 runs (1 atoms): 14 to 21 s each on 16 vCPUs (AMD EPYC).", "all-electron runs of the pair at each distance in PySCF: a search of its configurations in r²SCAN, and then LDA, PBE0, ωB97M-V, Hartree–Fock, MP2 and CCSD(T) (2 atoms): 1,299 s on 16 vCPUs (AMD EPYC).", "a search of the pair's configurations, in all-electron Hartree–Fock in PySCF (2 atoms): 313 s on 16 vCPUs (Intel Xeon).", "all-electron r²SCAN single points without spin in PySCF, of the pair and its atoms (2 atoms): 30 s on 16 vCPUs (AMD EPYC)."]}